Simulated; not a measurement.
{"formula": "CuGeO3", "space_group": "Pmma", "property": "electronic permittivity and Born charges", "method": {"name": "HSE06 perturbation theory, with the ions held, on the structure from r²SCAN+rVV10, in its magnetic order", "program": "our DFT code", "known_error": "In our tests of HSE06 on 15 magnetic insulators, beside four in which it gave no value or didn't finish, the electronic permittivity was typically 6% from the measured one, and no crystal's mean error was much over 10%, except in two compounds of Eu, whose values were 20 and 51% too high."}, "notes": ["The indices and the reflectance, at normal incidence, hold well below the gap and above the vibrations, and the polarisability is by Clausius and Mossotti's relation. A single permittivity is a mean over directions, and the single index and the reflectance follow from the mean electronic permittivity. The principal indices are listed lowest first, and the birefringence is their spread.", "Tensors have x along a and y in the plane of a and b, and a Born tensor is that of the atom at its site's listed position, with a row for each direction of the field. An element's sites are numbered in the structure's order.", "The structure's stability wasn't tested in HSE06.", "The remaining notes are on the crystal's structure and ground state.", "Without a U, the gap in r²SCAN+rVV10 of a compound with moments on an open d shell can be several times too narrow.", "r²SCAN+rVV10 can choose the wrong magnetic order, or give one to a crystal that really has none."], "structure": {"cell": {"a": 8.23, "b": 2.947, "c": 4.819}, "sites": [["Cu", "2a", 0, 0, 0], ["Ge", "2f", 0.25, 0.5, 0.4337], ["O", "2e", 0.25, 0, 0.6403], ["O", "4j", 0.0776, 0.5, 0.2222]], "relaxed_in": "r²SCAN+rVV10", "starting_structure": "a calculated one from the Materials Project"}, "values": {"electronic_permittivity": 3.49, "refractive_index": 1.87, "principal_refractive_indices": [1.817, 1.82, 1.965], "birefringence": 0.148, "reflectance_below_the_gap": 0.092, "electronic_polarisability_Å3_per_formula_unit": 6.33, "electronic_permittivity_tensor": [[3.3, 0, 0], [0, 3.86, 0], [0, 0, 3.31]], "born_charges_e": [{"site": "Cu", "mean": 1.97, "tensor": [[1.51, 0, 0.49], [0, 2.46, 0], [0.03, 0, 1.94]]}, {"site": "Ge", "mean": 3.37, "tensor": [[3.61, 0, 0], [0, 3.62, 0], [0, 0, 2.88]]}, {"site": "O1", "mean": -1.87, "tensor": [[-1.42, 0, 0], [0, -2.54, 0], [0, 0, -1.66]]}, {"site": "O2", "mean": -1.74, "tensor": [[-1.85, 0, -0.71], [0, -1.77, 0], [-0.39, 0, -1.58]]}]}, "measured": ["Measured: electronic permittivity 3.5 (along x, axis labelled x in source).", "Measured: electronic permittivity 3 (along y, axis labelled y in source)."], "ground_state": {"method": "r²SCAN+rVV10", "program": "our DFT code", "energy_above_hull_meV_per_atom": 61, "magnetic_order": "antiferromagnetic"}, "notes_on_the_results": {"notes": ["The remaining notes are on the crystal's structure and ground state.", "The crystal's relaxation began in space group Pmna with 20 atoms in the primitive cell, and ended within 0.03 Å of the higher symmetry of space group Pmma.", "An estimate puts this formula's other structure higher. It rests on a stored DFT result in VASP's r²SCAN+rVV10, shifted by a fit to the scale of our DFT code's r²SCAN+rVV10. Only the shift depends on a structure that a learned potential relaxed."]}, "run_times": {"this_property": ["Our DFT code, HSE06 single point (20 atoms, 24 k-points, spin-polarised): 18 s on 16 vCPUs (AMD EPYC).", "Our DFT code, HSE06 DFPT permittivity and Born charges with their ground state (20 atoms, 24 k-points, further k-points of its own for the field's response, spin-polarised): 4.1 min on 32 vCPUs (Intel Xeon).", "Together these used 2.3 vCPU-hours."]}}